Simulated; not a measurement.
{"formula": "SrYS2", "space_group": "R-3m", "property": "Bader charges", "method": {"name": "r²SCAN, with Bader's analysis of the density", "program": "our DFT code", "known_error": "In our tests on over 100 crystals, our DFT code's and VASP's mean charges of an element differed by 0.01 e in the median, and by about 0.3 e at most, in perchlorates, where our DFT code's match a calculation with all the electrons."}, "notes": ["A Bader charge is not an oxidation state: in a salt it's usually smaller, and in an alloy it also counts how the atoms share the space.", "Our own script averages the atoms' charges, and gives any maximum of the density on a bond between two like atoms of a non-metal or metalloid to those atoms.", "Electrons between the atoms, as in an electride, count as an atom's unless the density has a maximum there."], "structure": {"cell": {"a": 4.032, "c": 20.263}, "sites": [["Sr", "3a", 0, 0, 0], ["Y", "3b", 0, 0, 0.5], ["S", "6c", 0, 0, 0.2432]], "relaxed_in": "r²SCAN", "starting_structure": "a calculated one from the Alexandria database"}, "values": {"mean_charges_e": {"Sr": 1.41, "Y": 1.83, "S": -1.62}, "mean_basin_volumes_Å3": {"Sr": 18.4, "Y": 15.6, "S": 30.5}}, "ground_state": {"method": "r²SCAN", "program": "our DFT code", "energy_above_hull_meV_per_atom": 29, "magnetic_order": "none"}, "run_times": {"this_property": ["Our DFT code, r²SCAN single point with Bader charges (4 atoms, 2,704 k-points): 18 s on 4 vCPUs (AMD EPYC)."]}}